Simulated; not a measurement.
{"film": "Ti5Si3", "face": "Ti₅Si₃(0001)", "precursor": "Ti(N(CH3)2)2Cl2", "co_reactants": ["SiH4", "H2"], "about": "A calculated cycle of thermal atomic layer deposition (ALD), in growth on one face of the film itself, so it says nothing of nucleation on another material. Its values are calculated, and use a measurement only where they say so. The precursor and the process may never have been tried, and volatility wasn't calculated. * marks an adsorbed species, (g) a gas and (s) a solid. Formulas show which atoms are joined, and no multiple bonds.", "caveat": "In rev-vdW-DF2's tests of this slab with Cl, CO and an adatom, a finer k-mesh than the energies' moved an energy of adsorption by up to 0.005 eV (0.2%), and more held layers by 0.08 eV (3.8%), where the percentages are of those energies' mean size. The moments lie in the slab's held underside, and the calculated crystal has none. They vary by a few μB a cell with the method and the k-mesh, at little cost in energy. r²SCAN+rVV10 would make the clean slab a stronger magnet, and 10 meV an atom lower than without spin, but that state isn't used.", "series": ["Thermal ALD on Ti₅Si₃(0001) with SiH4 and then H2, in which the metal's precursor changes", "Thermal ALD on Ti₅Si₃(0001) from Ti(N(CH3)2)2Cl2, in which the co-reactant changes", "Thermal ALD from Ti(N(CH3)2)2Cl2 and SiH4 and then H2, in which the film or its face changes"], "conditions": "Ti(N(CH3)2)2Cl2 at 10 Pa for 2 s, then SiH4 at 100 Pa for 10 s, then H2 at 100 Pa for 10 s, each followed by 5 s in vacuum.", "method": {"slab": "The slab was cut from the crystal at rev-vdW-DF2's lattice (a = 7.444, c = 5.105 Å), and is 7.7 Å thick, with its lowest 53% of atoms held and Si and Ti outermost. In rev-vdW-DF2 it had the lowest surface energy of 13 endings of 3 low-index faces that aren't polar, each in its smallest cell, at chemical potentials midway between those of the film's equilibria with its two neighbouring solids. It's a magnet in rev-vdW-DF2, with up to 0.3 μB on an atom, and the learned potentials that proposed its structures take no spin.", "dft": "Plane-wave PAW DFT in our DFT code. Each adsorbed fragment and each step was calculated alone on a slab about 11 to 14 Å wide. Learned potentials proposed poses and paths, and rev-vdW-DF2 gave the structures and the adsorbates' harmonic vibrations. r²SCAN+rVV10, optB88-vdW and RPBE are single points on those. optB88-vdW is close kin to rev-vdW-DF2, so their agreement shows little. RPBE has no dispersion, and can leave a molecule unbound on those structures, which acts as a false barrier to its landing, so its kinetics means little for bulky precursors. r²SCAN+rVV10 would make this slab a magnet, so for states with a moment it ran without spin, and rev-vdW-DF2's change with spin was added. ", "network": "The steps were listed by rule: the loss of each ligand, the scissions of small fragments, chosen transfers of H and of ligands, and the ways to volatile products. A step outside that list may be faster. A metal complex or silane that any of our cycles doses is taken only in the pose in which it lands, even where a step makes it on the face. Some have a form that is lower by 0.2 to about 2 eV, so such a step can be far too slow. A larger ligand breaks down only by the one or two routes that a rough search with the learned potential PET-MAD found easiest, and takes H in one order. That choice matters: for one Ru precursor, adding other cycles' carbon fragments cut the growth 7 to 600 times, and the precursor's own deposition thousands of times.", "rates": "Harmonic transition-state theory, on the adsorbates' own modes less a saddle's lowest, with those under 50 cm⁻¹ raised to that, and ideal gases with their full entropy. There's no tunnelling, and equivalent paths count once. Diffusion and a molecule's landing in its adsorbed state are assumed to have no barrier. An atom joins or leaves a solid, with no barrier, as a bare adatom. On a flat face a lone one usually lies well above the solid, so the last ligand may leave more easily at a real step or island. A metal atom can also do so with one of the face's O, as at a kink, and in a further run with one halogen. Either can give etching, which may or may not be real. Where DFT's layers of a compound film's own elements, or of Al or Zn, gather into islands, atoms also pass straight between those and the solids, which can speed etching as well as growth, though a step's values are a lone adatom's. Other atoms first have to leave theirs.", "simulation": "Our own mean-field rate equations, with 15 sites a nm² and nothing fitted to measurements, ran from the clean face for up to 100 cycles. Residues can go on building up for thousands, so even a growth that isn't marked as still changing may later fall, or stop. By-products never return, one with a metal, Si or B but no C or H leaves no faster than its vapour pressure in that functional allows (where it isn't also a reactant, and the calculated solids and 100 Pa of O2 can make it up; RPBE's is often many powers of ten above the others', and can give false etching), and the face keeps its structure. In a cycle, residues stay on top and block the face, and a solid that their chemical potentials favour is only noted. The precursor was also run by itself, on the steps that all its cycles on this face share, and once more with its metal's carbides, nitrides, oxides and phosphides free to grow and one atomic layer of the film within reach. Any carbon of its own can also become graphite, with no barrier, in a third such run, and in no other. In those three its own O, and its N except on a nitride, are crowded as its other fragments are. No other solid has a surface of its own, so the model can miss the growth of an oxide that ends a real window. The cycles ended sooner only where they repeated exactly, or were very slow to integrate. Any others are marked as still changing if their deposit varied by over 5% plus 0.005 atoms a nm² in the last 30, unless they swing. A swing's mean can depend on the time steps. The metal and each calculated compound of the film's two elements can grow, with no barrier to nucleation or to mixing, though a bare metal atom reaches a compound only through its pure solid, and one atomic layer of the earlier film can react in each cycle, or in the whole of a reactant's run by itself. Many windows rest on that depth. Si or B that nothing takes up stays adsorbed, so its dose limits itself by assumption. Bare foreign adatoms that are under 1e-20 a site name no solid, unless the face also holds islands of them, or bare carbon chains.", "crowding": "A fragment's binding weakens as in DFT's layers of it, or of one with the same two or more atoms other than H, and steeply beyond the densest, which a small cell can make too sharp for a large ligand. Any other, and NH3, is raised by the layer's spreading pressure times its van der Waals footprint, and if it's volatile by at most its binding. Any attraction in DFT's layers is left out, unless single atoms gather into islands. A gas with a calculated vapour pressure counts as volatile above 1e-4 Pa, a sharp switch that can itself start or stop the growth. Only this cycle's own layers lend their curves, so another cycle on this face may crowd the same fragment differently. A molecule that may lie on top of the layer takes almost no room, so one that evaporates slowly can pile up past a layer. A metal complex's saddle is raised as its reactants are, and any other by the mean of its two sides. There are no hydrogen bonds between unlike species, so NH3 and H2O are hindered too much. In 5678 of our rev-vdW-DF2 calculations of a fragment or a saddle in a layer of another, made after this rule was chosen, the mean rise was 0.52 eV, and 0.80 eV by this rule, whose mean error was 0.50 eV (77% of the rises' mean size). 40% of those layers were of O, CO, Cl or F, and 75% on pure metals. A full layer can jam, since a step's products need their whole size in it, which can give a false lack of growth. Growth can be very sensitive to those sizes: making one residue 7% smaller cut one cycle's a hundredfold, and giving fragments that differ only in H their own sizes, in place of one, moved some onsets by over 200 K, in several functionals alike. The model also assumes that H crowds only H, that bare metal atoms crowd only each other, that a co-reactant's own O, N, halogen, Si, B, Al or Zn species crowd only each other (but for O beside a halide or oxide precursor), and that all the rest crowd each other. In DFT's layers those groups do crowd each other. The assumption stands in for a real layer's defects and for reactions on top of it, so the groups' amounts can add up to more than a real face holds. One further run has a single group. Where a layer was calculated in two cells, and its lone fragment binds more strongly in the wider one than in the narrower, that gain is left out, as is any smaller repulsion."}, "checks_against_measurements": ["This model missed our pass mark against published processes (70% of each outcome right, and temperatures within 50 K, better than guessing their median and 75% in order). So did an earlier version, whose cases guided its changes. It ran at its own doses, on flat faces, and is fitted to no case, but wasn't built blind to any. Growth counted, self-limited or not, at any temperature that the paper tried, unless one foreign solid stayed favoured. The figures are rev-vdW-DF2's. Its new cases are too few for a pass. Of 6 processes that grew the metal, it grew it in 3, but all of those are just old cases with one more dose. In 6 that grew an oxide or a nitride, it grew no metal, but nothing else either. For 7 precursors, its temperatures of decomposition were a mean 219 K from the published ones (42% of the absolute temperature; +162 K with its sign), or 120 K (23%; +40 K) if their carbon can become graphite, against 85 K for guessing their median. Many of the published ones are only upper bounds, and one is disputed. On the old cases, which are no test of the changes, it grew the metal in 19 of the 24 that did (RPBE in 4, and rev-vdW-DF2 in 2 if every adsorbate crowds every other), and wrongly in 3 of the 11 that didn't. It was off by 78 K (16%; +58 K) in 18 lowest reported temperatures of growth, against 47 K for guessing, and by 267 K (50%; +255 K) in 8 of decomposition, or 126 K (24%; +37 K) with graphite, against 86 K. Temperatures outside 50 to 650 °C count as those ends, and without graphite 9 of the 15 precursors didn't decompose below 650 °C. Most of the processes that grew the metal burn the ligands of Ru, Rh or Ir, and none confirms the model's growth from a chloride, or of a silicide or an aluminide.", "The model also missed our pass mark on published processes for Co, Cu, Ni, Pt, W and four nitrides, with no silicide or aluminide among them. They were listed beforehand, but the model was then changed after runs on closely related cycles, and a few weren't calculated. In rev-vdW-DF2 it grew the metal in 13 of 15 that did (7 if every adsorbate crowds every other, and 4 in RPBE), though two of those were only a Cu precursor's own decomposition. The count stayed at 13 until more of nitrogen's steps were added, which made it 14, but that came after these results had been seen, so the gain is no test. It grew the metal in just 2 of 12 more that had been set aside as poorer tests. It grew a conducting nitride in 2 of 10 that did, and only from 450 °C. Of 28 that gave an oxide, another nitride or nothing, it wrongly grew the conductor in 11 (4 with that crowding), and nothing in 14. With O₂ or O₃ as the only co-reactant, all 12 processes of Co, Cu, Ni and W really gave oxides, but it gave the metal in 7. It was off by a mean 122 K (23% of the absolute temperature; +89 K with its sign) in 11 lowest reported temperatures of growth, most of all on the nitrides, against 79 K for guessing their median. In 11 temperatures of decomposition, many only bounds and none on Cu or Ni, it was off by 264 K (51%; +264 K), or 135 K (26%; +84 K) with graphite, against 66 K. Those figures count as 650 °C the 2 that didn't grow below that, and the 7 that didn't decompose (1 with graphite).", "Against the tabulated enthalpies of 26 whole reactions of 12 precursors (halides, carbonyls and RuO₄), for each molecule of precursor, the mean absolute error was 1.57 eV (47% of the mean size) in rev-vdW-DF2, 1.59 (47%) in r²SCAN+rVV10, 1.94 (57%) in optB88-vdW and 1.76 (52%) in RPBE. Every one was too far uphill in every method, so the methods' spread doesn't show this error. VASP repeated three of them in all but RPBE, and was a further 0.05 to 0.36 eV uphill (2% to 13% of the error). In rev-vdW-DF2, 93 differences between them of over 0.3 eV (5.1 on average) were 15% off, and 95% had the right sign. So rev-vdW-DF2 missed our pass mark (0.5 eV and 15%). For 3 that burn two precursors' ligands, the mean absolute error was 5.53 eV (8.9% of the mean size) in rev-vdW-DF2, 4.46 (7.1%) in r²SCAN+rVV10, 5.67 (9.1%) in optB88-vdW and 4.88 (7.8%) in RPBE. So rev-vdW-DF2 missed our pass mark (the same).", "Against 15 barriers of small molecules on Ru, Rh, Ir and NiAl, derived from measurements (three are those of functionals that match molecular beams, one of them RPBE), the mean absolute error was 0.41 eV (46% of the mean size) in rev-vdW-DF2, 0.50 (55%) in r²SCAN+rVV10, 0.35 (39%) in optB88-vdW and 0.16 (18%) in RPBE. On average rev-vdW-DF2 put the 7 from the gas 0.56 eV (77%) too low, the 5 splittings on the surface 0.29 eV (31%) too low and the 3 recombinations 0.28 eV (22%) too high. In rev-vdW-DF2, 29 differences between them of over 0.2 eV (0.87 on average) were 58% off, and 86% had the right sign. So rev-vdW-DF2 missed our pass mark (0.2 eV and 25%, with differences under 50% off and 85% right in sign). RPBE met it. Trends between faces are barely tested. No measured case had a halogen, a precursor or a large ligand, or was on Mo or a silicide.", "Against 9 binding energies of H, O and small molecules on Ru, Rh and Ir, derived from measurements, the mean absolute error was 0.33 eV (29% of the mean size) in rev-vdW-DF2, 0.49 (43%) in r²SCAN+rVV10, 0.33 (29%) in optB88-vdW and 0.29 (25%) in RPBE. In rev-vdW-DF2, all of them were too strong. RPBE's error is mostly that of NH₃ and two alkanes, which it binds too weakly or not at all. In rev-vdW-DF2, 7 differences between them of over 0.2 eV (0.61 on average) were 25% off, and 100% had the right sign. So rev-vdW-DF2 missed our pass mark (0.2 eV and 25%, with differences under 50% off and 85% right in sign). Trends between faces are barely tested. No measured case had a halogen, a precursor or a large ligand, or was on Mo or a compound."], "this_network": {"fragments": 75, "steps": {"with a saddle": 113, "with no saddle on their lowest proposed path": 7, "with an estimated top": 6, "dropped, since a fragment of theirs falls apart by itself": 1}, "layers": 18}, "how_steps_are_given": "Each functional's list is the reaction energy and the barrier (electronic, in eV), and log10 of the rate constant per second at 200, 300 and 400 °C. All are for the bare face, and count from reactants that lie apart, so crowding changes them. A rate is the constant times each reactant's coverage, and a landing's is for one site at its dose's pressure. The bonds and the prefactor are rev-vdW-DF2's, and the prefactor goes with the electronic barrier at 300 °C. The lists of fastest steps rank only scissions, chosen transfers and desorption, and not additions or most other reverse steps, which may be faster.", "cycle": {"simulation": "rev-vdW-DF2's at 250 °C", "outcome": "self-limited growth, off the film's composition", "its last cycle's balance for each Ti atom, to two figures, without traces but with side reactions, which an endless supply of gas can make huge": "1.2 Ti(N(CH3)2)2Cl2(g) + 3.7 SiH4(g) → TiSi2(s) + 0.16 TiCl4(g) + 0.068 SiH3N(CH3)2(g) + 2.3 CH3NCH2(g) + 1.6 SiH3Cl(g) + 6 H2(g)", "route": "One closed route along that cycle's net flows, for one unit of TiSi2. Others run beside it, so its net reaction needn't be the balance. On balance this route takes up no H2.", "net": {"reaction": "Ti(N(CH3)2)2Cl2(g) + 4 SiH4(g) → TiSi2(s) + 2 CH3NCH2(g) + 2 SiH3Cl(g) + 6 H2(g)", "electronic energy, and free energy at 200, 300 and 400 °C with each gas at 1 bar, in eV": {"rev-vdW-DF2": [2.58, -0.75, -1.34, -1.95], "r²SCAN+rVV10": [3.05, -0.28, -0.87, -1.48], "optB88-vdW": [3.09, -0.24, -0.83, -1.44], "RPBE": [2.67, -0.67, -1.26, -1.87]}, "agreement": "The functionals agree on the sign at 300 °C, where they differ by up to 0.51 eV, or 47% of its mean size.", "by_other_methods": {"about": "Enthalpy at 298 K, partly from measurement. The gases and the solid's free atoms are in each method, in Gaussians, with rev-vdW-DF2's vibrations. The atoms condense by their elements' measured enthalpies of sublimation (CRC Handbook, 2000), and a compound forms from its elements in rev-vdW-DF2. It has no spin–orbit coupling, whose lowering of a heavy atom would put deposition further downhill. No rate or simulation uses it. Against the tabulated enthalpies of 12 reductions of gaseous halides and oxides by H₂, the mean absolute error was 0.46 eV (20% of the mean size) in ωB97M-V, 0.55 (23%) in ωB97M(2) and 0.35 (15%) in CCSD(T). So ωB97M-V missed our pass mark (0.5 eV and 15%). On the 26 reactions by which the slabs' methods were checked, the mean absolute error was 0.72 eV (21% of the mean size) in ωB97M-V, 0.85 (25%) in ωB97M(2) and 0.32 (9.4%) in CCSD(T). On the 3 that burn ligands, the mean absolute error was 1.68 eV (2.7% of the mean size) in ωB97M-V, 1.68 (2.7%) in ωB97M(2) and 0.32 (2.1%) in CCSD(T) (on the 1 that gave a value). No scored case had Rh or Ir.", "enthalpy_at_25_°C_eV": {"CCSD(T)": 1.87, "ωB97M-V": 1.49, "ωB97M(2)": 1.94}}}, "doses": [{"dose": "Ti(N(CH3)2)2Cl2", "sum": "Ti(N(CH3)2)2Cl2(g) + 2/3 Si* → 1/3 TiSi2(s) + 2/3 TiCl3* + 2 CH3NCH2(g) + 2 H*", "steps": [{"step": "Ti(N(CH3)2)2Cl2(g) → Ti(N(CH3)2)2Cl2*", "rev-vdW-DF2": [-3.4, 0.0, 3.7, 3.7, 3.7], "r²SCAN+rVV10": [-3.68, 0.0, 3.7, 3.7, 3.7], "optB88-vdW": [-3.46, 0.0, 3.7, 3.7, 3.7], "RPBE": [-1.18, 0.0, 3.7, 3.7, 3.7]}, {"step": "Ti(N(CH3)2)2Cl2* → Ti(CH3NCH2)(N(CH3)2)Cl2* + H*", "times": "2", "rev-vdW-DF2": [-1.22, 0.47, 9.4, 10.0, 10.5], "r²SCAN+rVV10": [-1.22, 0.6, 8.1, 8.9, 9.6], "optB88-vdW": [-1.1, 0.59, 8.2, 9.0, 9.6], "RPBE": [-0.89, 0.71, 6.9, 8.0, 8.7], "bonds_at_the_saddle": "C–H 1.48 Å", "log10_prefactor": 14.2}, {"step": "Ti(CH3NCH2)(N(CH3)2)Cl2* → Ti(N(CH3)2)Cl2* + CH3NCH2*", "times": "2", "rev-vdW-DF2": [-1.07, 0.08, 12.0, 12.1, 12.2], "r²SCAN+rVV10": [-1.1, 0.09, 11.8, 11.9, 12.1], "optB88-vdW": [-0.98, 0.1, 11.8, 11.9, 12.0], "RPBE": [-0.96, 0.06, 12.1, 12.2, 12.3], "bonds_at_the_saddle": "Ti–N 2.65 Å", "log10_prefactor": 12.8}, {"step": "Ti(N(CH3)2)Cl2* → TiCl2* + N(CH3)2*", "rev-vdW-DF2": [-0.04, 0.58, 6.6, 7.6, 8.4], "r²SCAN+rVV10": [-0.03, 0.66, 5.8, 7.0, 7.8], "optB88-vdW": [0.09, 0.6, 6.4, 7.5, 8.2], "RPBE": [0.21, 0.56, 6.9, 7.9, 8.6], "bonds_at_the_saddle": "Ti–N 3.43 Å", "log10_prefactor": 12.8}, {"step": "Ti(N(CH3)2)Cl2* + N(CH3)2* → Ti(N(CH3)2)2Cl2*", "rev-vdW-DF2": [1.01, 1.54, -3.9, -1.0, 1.0], "r²SCAN+rVV10": [0.99, 1.66, -5.2, -2.1, 0.1], "optB88-vdW": [0.83, 1.45, -2.9, -0.2, 1.7], "RPBE": [0.8, 1.43, -2.7, 0.0, 1.8], "bonds_at_the_saddle": "Ti–N 2.70 Å", "log10_prefactor": 12.5}, {"step": "CH3NCH2* → CH3NCH2(g)", "times": "2", "rev-vdW-DF2": [2.88, 2.88, -12.1, -6.9, -3.2], "r²SCAN+rVV10": [3.06, 3.06, -14.1, -8.5, -4.6], "optB88-vdW": [2.79, 2.79, -11.2, -6.1, -2.6], "RPBE": [1.59, 1.59, 1.5, 4.4, 6.4], "log10_prefactor": 18.4}, {"step": "TiCl2* → TiCl* + Cl*", "times": "1/3", "rev-vdW-DF2": [-0.51, 0.35, 9.0, 9.6, 10.1], "r²SCAN+rVV10": [-0.51, 0.39, 8.6, 9.3, 9.8], "optB88-vdW": [-0.47, 0.33, 9.1, 9.7, 10.2], "RPBE": [-0.37, 0.38, 8.7, 9.4, 9.8], "bonds_at_the_saddle": "Ti–Cl 2.83 Å", "log10_prefactor": 12.7}, {"step": "TiCl* → Ti* + Cl*", "times": "1/3", "rev-vdW-DF2": [-0.4, 0.46, 7.8, 8.6, 9.2], "r²SCAN+rVV10": [-0.39, 0.51, 7.3, 8.2, 8.9], "optB88-vdW": [-0.36, 0.46, 7.8, 8.6, 9.2], "RPBE": [-0.2, 0.54, 7.0, 8.0, 8.7], "bonds_at_the_saddle": "Ti–Cl 2.94 Å", "log10_prefactor": 12.7}, {"step": "TiCl2* + Cl* → TiCl3*", "times": "2/3", "rev-vdW-DF2": [0.57, 0.94, 3.1, 4.8, 6.0], "r²SCAN+rVV10": [0.56, 0.98, 2.7, 4.5, 5.8], "optB88-vdW": [0.53, 0.9, 3.5, 5.2, 6.4], "RPBE": [0.45, 0.88, 3.7, 5.4, 6.5], "bonds_at_the_saddle": "Ti–Cl 2.91 Å", "log10_prefactor": 13.1}, {"step": "Ti* → Ti(s)", "times": "1/3", "reaction_energy_eV": {"rev-vdW-DF2": 0.0, "r²SCAN+rVV10": -0.03, "optB88-vdW": -0.03, "RPBE": 0.03}}, {"step": "1/2 Ti(s) + Si* → 1/2 TiSi2(s)", "times": "2/3", "reaction_energy_eV": {"rev-vdW-DF2": -0.57, "r²SCAN+rVV10": -0.64, "optB88-vdW": -0.48, "RPBE": -0.68}}]}, {"dose": "SiH4", "sum": "2/3 TiCl3* + 4 SiH4(g) + 2 H* → 2/3 TiSi2(s) + 2 SiH3Cl(g) + 6 H2(g) + 2/3 Si*", "steps": [{"step": "TiCl3* → TiCl2* + Cl*", "times": "2/3", "rev-vdW-DF2": [-0.57, 0.37, 8.7, 9.4, 9.8], "r²SCAN+rVV10": [-0.56, 0.42, 8.2, 8.9, 9.5], "optB88-vdW": [-0.53, 0.37, 8.7, 9.4, 9.8], "RPBE": [-0.45, 0.43, 8.0, 8.8, 9.4], "bonds_at_the_saddle": "Ti–Cl 2.91 Å", "log10_prefactor": 12.6}, {"step": "TiCl2* → TiCl* + Cl*", "times": "2/3", "values": "as above"}, {"step": "SiH4(g) → SiH4*", "times": "4", "rev-vdW-DF2": [-2.4, 0.0, 5.2, 5.1, 5.1], "r²SCAN+rVV10": [-2.57, 0.0, 5.2, 5.1, 5.1], "optB88-vdW": [-2.27, 0.0, 5.2, 5.1, 5.1], "RPBE": [-1.66, 0.0, 5.2, 5.1, 5.1]}, {"step": "TiCl* → Ti* + Cl*", "times": "2/3", "values": "as above"}, {"step": "SiH4* → SiH3* + H*, with no saddle by assumption", "times": "4", "note": "Many starts of SiH4* fell apart as they relaxed on the learned potential PET-MAD, so the simulation lets it split and rejoin with no saddle, beside any path that has one. DFT didn't test that.", "reaction_energy_eV": {"rev-vdW-DF2": -1.04, "r²SCAN+rVV10": -1.08, "optB88-vdW": -1.04, "RPBE": -0.99}}, {"step": "SiH3* → SiH2* + H*", "times": "2", "rev-vdW-DF2": [-0.64, 0.56, 7.4, 8.4, 9.1], "r²SCAN+rVV10": [-0.66, 0.68, 6.1, 7.3, 8.2], "optB88-vdW": [-0.6, 0.59, 7.2, 8.2, 8.9], "RPBE": [-0.5, 0.75, 5.5, 6.8, 7.7], "bonds_at_the_saddle": "Si–H 2.02 Å", "log10_prefactor": 13.4}, {"step": "SiH2* → SiH* + H*", "times": "2", "rev-vdW-DF2": [-0.86, 0.38, 9.8, 10.5, 10.9], "r²SCAN+rVV10": [-0.9, 0.35, 10.1, 10.7, 11.1], "optB88-vdW": [-0.84, 0.41, 9.5, 10.2, 10.7], "RPBE": [-0.8, 0.33, 10.3, 10.9, 11.3], "bonds_at_the_saddle": "Si–H 2.12 Å", "log10_prefactor": 13.8}, {"step": "SiH3* + Cl* → SiH3Cl*", "times": "2", "note": "Its lowest proposed path only rose, with no saddle, so the barrier is a lower bound for that path.", "rev-vdW-DF2": [1.53, 1.56, -3.3, -0.4, 1.6], "r²SCAN+rVV10": [1.57, 1.64, -4.2, -1.1, 1.0], "optB88-vdW": [1.52, 1.53, -3.0, -0.2, 1.8], "RPBE": [1.34, 1.37, -1.3, 1.3, 3.0], "log10_prefactor": 13.3}, {"step": "SiH3Cl* → SiH3Cl(g)", "times": "2", "rev-vdW-DF2": [2.65, 2.65, -10.9, -6.1, -2.8], "r²SCAN+rVV10": [2.79, 2.79, -12.5, -7.4, -3.8], "optB88-vdW": [2.54, 2.54, -9.8, -5.2, -2.0], "RPBE": [1.71, 1.71, -0.9, 2.2, 4.3], "log10_prefactor": 17.2}, {"step": "SiH* → Si* + H*", "times": "2", "rev-vdW-DF2": [-0.9, 0.25, 10.6, 11.0, 11.3], "r²SCAN+rVV10": [-0.99, 0.23, 10.7, 11.1, 11.4], "optB88-vdW": [-0.88, 0.27, 10.3, 10.7, 11.1], "RPBE": [-0.83, 0.26, 10.5, 10.9, 11.2], "bonds_at_the_saddle": "Si–H 2.11 Å", "log10_prefactor": 13.2}, {"step": "2 H* → H2*", "times": "6", "rev-vdW-DF2": [2.3, 2.41, -12.1, -7.6, -4.4], "r²SCAN+rVV10": [2.49, 2.59, -14.1, -9.2, -5.8], "optB88-vdW": [2.28, 2.4, -12.1, -7.5, -4.4], "RPBE": [2.16, 2.29, -10.9, -6.5, -3.5], "bonds_at_the_saddle": "H–H 0.84 Å", "log10_prefactor": 13.6}, {"step": "H2* → H2(g)", "times": "6", "rev-vdW-DF2": [0.38, 0.38, 10.9, 11.4, 11.8], "r²SCAN+rVV10": [0.42, 0.42, 10.5, 11.1, 11.5], "optB88-vdW": [0.36, 0.36, 11.2, 11.7, 12.0], "RPBE": [0.17, 0.17, 13.0, 13.1, 13.1], "log10_prefactor": 14.8}, {"step": "Ti* → Ti(s)", "times": "2/3", "values": "as above"}, {"step": "1/2 Ti(s) + Si* → 1/2 TiSi2(s)", "times": "4/3", "values": "as above"}]}]}, "competing_reactions": {"fastest_steps_of_each_reactant_and_ligand": {"Ti(N(CH3)2)2Cl2*": [{"step": "Ti(N(CH3)2)2Cl2* → Ti(N(CH3)2)2Cl* + Cl*, with no saddle by assumption", "note": "Many starts of Ti(N(CH3)2)2Cl2* fell apart as they relaxed on the learned potential PET-MAD, so the simulation lets it split and rejoin with no saddle, beside any path that has one. DFT didn't test that.", "reaction_energy_eV": {"rev-vdW-DF2": -1.39, "r²SCAN+rVV10": -1.36, "optB88-vdW": -1.29, "RPBE": -1.27}}, {"step": "Ti(N(CH3)2)2Cl2* → Ti(CH3NCH2)(N(CH3)2)Cl2* + H*", "values": "as above"}, {"step": "Ti(N(CH3)2)2Cl2* → Ti(N(CH3)2)2Cl* + Cl*", "rev-vdW-DF2": [-1.39, 0.47, 8.1, 8.9, 9.4], "r²SCAN+rVV10": [-1.36, 0.58, 6.9, 7.8, 8.6], "optB88-vdW": [-1.29, 0.54, 7.3, 8.2, 8.9], "RPBE": [-1.27, 0.59, 6.8, 7.8, 8.5], "bonds_at_the_saddle": "Ti–Cl 3.01 Å", "log10_prefactor": 13.0}, {"step": "Ti(N(CH3)2)2Cl2* → Ti(N(CH3)2)2Cl2(g)", "rev-vdW-DF2": [3.4, 3.4, -14.3, -8.2, -3.9], "r²SCAN+rVV10": [3.68, 3.68, -17.3, -10.6, -6.0], "optB88-vdW": [3.46, 3.46, -14.9, -8.7, -4.4], "RPBE": [1.18, 1.18, 9.3, 11.3, 12.7], "log10_prefactor": 21.7}], "SiH4*": [{"step": "SiH4* → SiH3* + H*, with no saddle by assumption", "values": "as above"}, {"step": "SiH4* → SiH3* + H*", "rev-vdW-DF2": [-1.04, 0.42, 9.0, 9.7, 10.3], "r²SCAN+rVV10": [-1.08, 0.48, 8.3, 9.2, 9.8], "optB88-vdW": [-1.04, 0.43, 8.9, 9.6, 10.2], "RPBE": [-0.99, 0.48, 8.4, 9.2, 9.8], "bonds_at_the_saddle": "Si–H 2.81 Å", "log10_prefactor": 13.4}, {"step": "SiH4* → SiH4(g)", "rev-vdW-DF2": [2.4, 2.4, -8.9, -4.5, -1.4], "r²SCAN+rVV10": [2.57, 2.57, -10.7, -6.0, -2.7], "optB88-vdW": [2.27, 2.27, -7.5, -3.3, -0.4], "RPBE": [1.66, 1.66, -0.9, 2.1, 4.2], "log10_prefactor": 16.6}], "H2*": [{"step": "H2* → 2 H*", "rev-vdW-DF2": [-2.3, 0.1, 11.6, 11.7, 11.8], "r²SCAN+rVV10": [-2.49, 0.1, 11.6, 11.8, 11.9], "optB88-vdW": [-2.28, 0.12, 11.4, 11.6, 11.7], "RPBE": [-2.16, 0.12, 11.4, 11.6, 11.7], "bonds_at_the_saddle": "H–H 0.84 Å", "log10_prefactor": 12.7}, {"step": "H2* → H2(g)", "values": "as above"}, {"step": "H2* + Cl* → HCl* + H*", "note": "Its top isn't a converged saddle, but is held where a learned potential's was.", "rev-vdW-DF2": [1.39, 1.59, -3.3, -0.6, 1.4], "r²SCAN+rVV10": [1.4, 1.61, -3.5, -0.7, 1.2], "optB88-vdW": [1.4, 1.6, -3.5, -0.7, 1.3], "RPBE": [1.17, 1.42, -1.5, 1.0, 2.7], "log10_prefactor": 13.4}], "N(CH3)2*": [{"step": "N(CH3)2* → CH3NCH2* + H*", "rev-vdW-DF2": [-1.29, 0.78, 5.8, 7.1, 7.9], "r²SCAN+rVV10": [-1.33, 0.81, 5.5, 6.8, 7.7], "optB88-vdW": [-1.24, 0.8, 5.6, 6.8, 7.7], "RPBE": [-1.05, 0.86, 4.9, 6.3, 7.3], "bonds_at_the_saddle": "C–H 1.84 Å", "log10_prefactor": 13.9}]}, "the_precursor_alone": {"about": "One dose and purge of the precursor on the clean face at 400 °C, in rev-vdW-DF2's simulation.", "gases_given_off_less_taken_up_per_nm2": {"CH3NCH2(g)": 12, "H2(g)": 6.6, "Ti(N(CH3)2)2Cl2(g)": -6.4, "TiCl4(g)": 1.6, "HCN(g)": 0.59, "TiCl3(g)": 0.082}, "left_on_each_nm2": {"Ti*": 2.6, "H*": 2.2, "TiCl3*": 2.0, "C*": 0.6, "TiCl2*": 0.091, "CH3NCH*": 0.081}, "doubt": "For its gases to leave at 400 °C, the model's crowding has to weaken their binding: HCN's by at least 1.7 eV. On a real face they may stay, or react in another way.", "one_of_its_routes": "Ti(N(CH3)2)2Cl2(g) → 2/3 TiCl3* + 1/3 Ti* + 2 CH3NCH2(g) + H2(g)", "steps": [{"step": "Ti(N(CH3)2)2Cl2(g) → Ti(N(CH3)2)2Cl2*", "values": "as above"}, {"step": "Ti(N(CH3)2)2Cl2* → Ti(CH3NCH2)(N(CH3)2)Cl2* + H*", "values": "as above"}, {"step": "Ti(CH3NCH2)(N(CH3)2)Cl2* → Ti(N(CH3)2)Cl2* + CH3NCH2*", "values": "as above"}, {"step": "Ti(N(CH3)2)Cl2* → Ti(N(CH3)2)Cl* + Cl*", "times": "1/3", "rev-vdW-DF2": [-0.49, 0.41, 8.2, 8.9, 9.5], "r²SCAN+rVV10": [-0.48, 0.45, 7.8, 8.6, 9.2], "optB88-vdW": [-0.41, 0.44, 7.9, 8.7, 9.3], "RPBE": [-0.33, 0.53, 7.0, 7.9, 8.6], "bonds_at_the_saddle": "Ti–Cl 2.96 Å", "log10_prefactor": 12.6}, {"step": "Ti(N(CH3)2)Cl2* → TiCl2* + N(CH3)2*", "times": "2/3", "values": "as above"}, {"step": "Ti(N(CH3)2)Cl* → Ti(N(CH3)2)* + Cl*", "times": "1/3", "rev-vdW-DF2": [-0.39, 0.41, 8.3, 9.0, 9.5], "r²SCAN+rVV10": [-0.36, 0.45, 7.8, 8.7, 9.3], "optB88-vdW": [-0.31, 0.41, 8.3, 9.1, 9.6], "RPBE": [-0.14, 0.46, 7.7, 8.5, 9.1], "bonds_at_the_saddle": "Ti–Cl 2.90 Å", "log10_prefactor": 12.6}, {"step": "TiCl2* + Cl* → TiCl3*", "times": "2/3", "values": "as above"}, {"step": "Ti(N(CH3)2)* → Ti(CH3NCH2)* + H*", "rev-vdW-DF2": [-1.59, 0.01, 13.0, 13.1, 13.1], "r²SCAN+rVV10": [-1.66, 0.02, 13.0, 13.1, 13.1], "optB88-vdW": [-1.55, 0.04, 13.0, 13.1, 13.1], "RPBE": [-1.38, 0.1, 12.7, 12.7, 12.8], "bonds_at_the_saddle": "C–H 1.39 Å", "log10_prefactor": 13.2}, {"step": "Ti(CH3NCH2)* → Ti* + CH3NCH2*", "rev-vdW-DF2": [0.24, 0.64, 6.2, 7.4, 8.2], "r²SCAN+rVV10": [0.26, 0.71, 5.5, 6.7, 7.7], "optB88-vdW": [0.29, 0.66, 5.9, 7.1, 8.0], "RPBE": [0.44, 0.72, 5.3, 6.6, 7.6], "bonds_at_the_saddle": "Ti–N 3.95 Å", "log10_prefactor": 13.0}, {"step": "Ti* + N(CH3)2* → Ti(N(CH3)2)*", "times": "2/3", "rev-vdW-DF2": [0.06, 0.7, 5.7, 7.1, 8.0], "r²SCAN+rVV10": [0.08, 0.79, 4.8, 6.3, 7.4], "optB88-vdW": [0.02, 0.62, 6.6, 7.8, 8.6], "RPBE": [-0.11, 0.44, 8.5, 9.4, 10.0], "bonds_at_the_saddle": "Ti–N 3.44 Å", "log10_prefactor": 13.3}, {"step": "CH3NCH2* → CH3NCH2(g)", "times": "2", "values": "as above"}, {"step": "2 H* → H2*", "values": "as above"}, {"step": "H2* → H2(g)", "values": "as above"}]}, "by_thermodynamics": {"about": "Each reactant's most favourable overall reaction by itself or with the film, whatever its rate, among the calculated solids and this network's gases, by rev-vdW-DF2's free energy at 300 °C.", "Ti(N(CH3)2)2Cl2": {"reaction": "48/5 Ti5Si3(s) + Ti(N(CH3)2)2Cl2(g) → 36/5 Ti5Si4(s) + TiCl2(s) + 6 TiH2(s) + 4 TiC(s) + 2 TiN(s)", "electronic energy, and free energy at 200, 300 and 400 °C with each gas at 1 bar, in eV": {"rev-vdW-DF2": [-14.68, -13.36, -12.89, -12.42], "r²SCAN+rVV10": [-15.17, -13.86, -13.39, -12.91], "optB88-vdW": [-15.42, -14.11, -13.64, -13.16], "RPBE": [-8.18, -6.87, -6.4, -5.92]}, "agreement": "The functionals agree on the sign at 300 °C, where they differ by up to 7.24 eV, or 63% of its mean size."}, "SiH4": {"reaction": "13/5 Ti5Si3(s) + SiH4(g) → 11/5 Ti5Si4(s) + 2 TiH2(s)", "electronic energy, and free energy at 200, 300 and 400 °C with each gas at 1 bar, in eV": {"rev-vdW-DF2": [-3.05, -1.99, -1.78, -1.58], "r²SCAN+rVV10": [-3.14, -2.07, -1.87, -1.66], "optB88-vdW": [-3.02, -1.95, -1.75, -1.54], "RPBE": [-1.92, -0.85, -0.65, -0.44]}, "agreement": "The functionals agree on the sign at 300 °C, where they differ by up to 1.22 eV, or 81% of its mean size."}, "H2": "none"}, "decomposition_in_the_gas": {"method": "Single points in Gaussian bases in our DFT code, on PBE0-D3(BJ) structures, for the single steps that a search with the learned potential OrbMol-v2 found likeliest. Saddles have transition-state theory's rates, and bonds that break without one a ceiling, from rejoining at every collision. The rates are for 10 Pa of the vapour in 100 Pa of N2, and are forward ones alone, so less is lost where the products rejoin. Surfaces, chains and routes of several steps aren't counted, and can be far faster. Against 5 measured rates of silanes' and aluminium alkyls' eliminations at high pressure, the rates were off by a mean factor of 18.1 in ωB97M-V, 19.8 in PBE0-D3(BJ) and 86.0 in r²SCAN-D4. As free-energy barriers, in ωB97M-V, 8 differences between them of over 0.2 eV (0.68 on average) were 29% off, and 100% had the right sign. So ωB97M-V missed our pass mark (tenfold, with differences under 50% off and 85% right in sign). No transition metal's rate was checked, nor the slowing at low pressure. These rates aren't in the simulation.", "Ti(N(CH3)2)2Cl2": {"fastest_at_400_°C": "Ti(N(CH3)2)2Cl2 → Ti(CH3NCH2)Cl2 + HN(CH3)2", "log10 of the calculated channels' forward rate per second at 200, 300 and 400 °C": {"ωB97M-V": [-5.5, -2.4, -0.1], "PBE0-D3(BJ)": [-4.7, -1.2, 0.9], "r²SCAN-D4": [-6.1, -1.7, 0.5], "ωB97M(2)": [-5.4, -2.3, -0.1], "CCSD(T)": [-5.7, -2.2, 0.0]}}, "SiH4": {"fastest_at_400_°C": "SiH4 → SiH2 + H2", "doubts": ["This molecule is one of the check's. At 837 °C and high pressure, ωB97M-V's rate for single molecules is 7.4 times too slow."], "log10 of the calculated channels' forward rate per second at 200, 300 and 400 °C": {"ωB97M-V": [-13.9, -9.4, -6.3], "PBE0-D3(BJ)": [-14.8, -10.2, -6.9], "r²SCAN-D4": [-15.2, -10.5, -7.2], "ωB97M(2)": [-14.9, -10.2, -7.0], "CCSD(T)": [-14.4, -9.8, -6.7]}}, "H2": {"fastest_at_400_°C": "H2 → 2 H", "log10 of a ceiling on the calculated channels' forward rate per second at 200, 300 and 400 °C": {"ωB97M-V": [-39.8, -31.6, -25.8], "PBE0-D3(BJ)": [-38.0, -30.1, -24.5], "r²SCAN-D4": [-39.4, -31.3, -25.6], "ωB97M(2)": [-39.8, -31.6, -25.8], "CCSD(T)": [-40.2, -31.9, -26.1]}}}}, "simulated_growth": {"about": "Simulated every 25 °C. Growth is the metal's atoms a nm² in the last cycle, and counts from 0.15. It's unlimited, as in chemical vapour deposition, if it's over 30 or if a dose of the precursor by itself still deposits over a quarter as much after 200 to 1,900 s of it, on the shared steps, which lack any traps or routes that this cycle's add. That deposit may then still be changing, by tenfold or more. What one reactant deposits otherwise is named at about that share, and etching is a net loss of the metal. Such rates assume an endless supply of gas. Self-limited growth needn't be saturated, since the cycle may clear the residues that stop a reactant by itself. A window is where growth is self-limited, the metal's share of the deposit is within 9 at.% of the film's, the precursor doesn't go on depositing with its residues, and no foreign solid is named. One is named only if it's favoured at the end of every dose (in unlimited growth, of the precursor's), among the elements and the incomplete set of compounds, nearly all binary, that were calculated. The face also has to hold over one atom a nm² of each of its foreign elements, even if only in whole ligands, so a solid may be favoured within a window too. Of several, the one that gains most for each of its atoms is named, though another may be more stable. Where the cycles swing, and no solid passes that test in all of them, one that passes it in over half of them is named. Wherever growth passed those tests as self-limited, up to five cycles were also run with the precursor's dose 100 times as long, and likewise with that of any co-reactant with Al or Zn. The precursor's part of a deposit is its metal, and that co-reactant's is all the rest. Unless that part was then under 4.5 atoms a nm², or under 7.5 times the usual growth, whole runs followed with the dose 10 and 100 times as long, and one that swings gives its mean. A rise from one length to the next is steep if each usual dose's length adds over 0.15 atoms a nm², and over a quarter of the usual growth. Growth doesn't count as self-limited where that part passes 45 atoms a nm² (80 for the precursor on a metal, with a co-reactant of Si or B, or with one of Al or Zn where the precursor alone deposits under 0.15) with or after a steep rise, even if it then levels off. Where the hundredfold dose gave under 45, but over 13.5 and over 22.5 times the usual growth, a dose 1,000 times as long was run too, which counts only if its own rise is steep. All those runs start from the clean face, which a longer dose can poison sooner, so a rise can be missed. The amounts are given up to 400 °C, and not for the further runs. All four functionals put every checked deposition from a halide, a carbonyl or RuO4 too far uphill, by about half of its enthalpy's mean size, so a lack of growth, or etching, may be false even where they agree.", "doubt": "Any metal from the precursor by itself grows at this compound face's rates, though it would soon cover the face, so such growth may be false. The precursor's carbon has no sink in the model's main runs, so any that stays shuts the face, and limits the growth by assumption. A lack of deposition by the precursor alone, or a window's upper end, is therefore no sign that it's stable. In the other limit, if its carbon can also become graphite with no barrier, which may be too easy, the precursor alone first goes on depositing at 300 °C in rev-vdW-DF2. Only bare C atoms and chains become graphite, so any other fragments can jam the face, and delay that by over 100 K. At 275 °C in r²SCAN+rVV10 the cycles don't settle, but swing, and their mean is given. Such swings need the model's uniform layer, and may not be real. Whether rev-vdW-DF2 has a window rests on which adsorbates are assumed to crowd each other.", "rev-vdW-DF2": {"°C": [100, 150, 200, 250, 300, 350, 400], "Ti in a cycle": [0, 0, 0.098, 0.27, 0.099, 0, 0], "Si in a cycle": [0, 0.0086, 0.54, 0.2, 0, 0], "Ti from the precursor alone, with no sink for its carbon": [0, 0, 0, 0.063, 0.15, 0], "the same if its residues can form solids": [0, 0, 0, 0.063, 0.56, 1.9], "Ti from the precursor alone, if its residues can form solids, and its carbon graphite, with no barrier": [0, 0, 0, 0.063, 0.56, 1.9], "atoms a nm² in a cycle with longer doses of Ti(N(CH3)2)2Cl2": {"250 °C, where a longer dose's amounts are still changing": {"times as long": [1, 10, 100], "Ti": [0.27, 10], "Si": [0.54, 0.97, 10]}}, "still_changing_in_the_last_cycle": "150, 250 to 275 and 325 °C", "earlier_cycles_that_did_grow_where_the_last_doesn't,_if_ten_or_more": {"275 °C": 61, "300 °C": 14, "325 °C": 13}, "C left in broken ligands by its first dose": [5.0, 5.0, 4.9, 2.6, 1.5, 0.84, 0.78], "at_200_°C_where_the_cycles_give_no_growth": {"left_on_each_nm2": {"SiH4*": 4.9, "H*": 4.8, "CH3NCH*": 2.2, "TiCl3*": 1.3}, "most_limiting_step": "None was confirmed. Making SiH3* + Cl* → SiH3Cl* ten times faster both ways raises the growth a few cycles later from 0.097 to 0.15, the most of 12 tried that pile up no residue, but that gain fades. Over the last 20 of 200 more cycles the mean growth is 0.1 with that haste, and 0.091 without. No other step was followed so long."}}, "r²SCAN+rVV10": {"°C": [100, 150, 200, 250, 300, 350, 400], "Ti in a cycle": [0, 0, 0.0051, 0.13, 0.26, 0], "Si in a cycle": [0, 0, 0.02, 0.52, 0], "Ti from the precursor alone, with no sink for its carbon": [0, 0, 0, 0, 0.059, 0], "the same if its residues can form solids": [0, 0, 0, 0, 0.059], "Ti from the precursor alone, if its residues can form solids, and its carbon graphite, with no barrier": [0, 0, 0, 0, 0.059], "atoms a nm² in a cycle with longer doses of Ti(N(CH3)2)2Cl2": {"275 °C, where a longer dose's amounts are still changing": {"times as long": [1, 10, 100], "Ti": [1.1, 4.9], "Si": [0.82, 1.5, 4.9]}, "300 °C, where a longer dose's amounts are still changing": {"times as long": [1, 10, 100], "Ti": [0.26, 0.64, 3.5], "Si": [0.52, 1.3, 5.5]}}, "still_changing_in_the_last_cycle": "300 and 375 °C", "where_the_layer_swings_from_cycle_to_cycle_so_that_the_last_ones'_mean_is_given": "275 °C", "C left in broken ligands by its first dose": [3.9, 4.5, 1.6], "at_250_°C_where_the_cycles_give_no_growth": {"most_limiting_step": "None was confirmed. Making TiCl2* → TiCl* + Cl* ten times faster both ways raises the growth a few cycles later from 0.13 to 0.22, the most of 19 tried that pile up no residue, but that gain fades. Over the last 20 of 200 more cycles the mean growth is 0.19 with that haste, and 0.13 without. No other step was followed so long."}}, "optB88-vdW": {"°C": [100, 150, 200, 250, 300, 350, 400], "Ti in a cycle": [0, 0, 0.071, 0.094, 0.1, 0, 0], "Si in a cycle": [0, 0.011, 0.072, 0.2, 0, 0], "Ti from the precursor alone, with no sink for its carbon": [0, 0, 0, 0.038, 0, 0], "the same if its residues can form solids": [0, 0, 0, 0.038, 0.37, 1.7], "Ti from the precursor alone, if its residues can form solids, and its carbon graphite, with no barrier": [0, 0, 0, 0.038, 0.37, 1.7], "still_changing_in_the_last_cycle": "250 and 300 to 325 °C", "earlier_cycles_that_did_grow_where_the_last_doesn't,_if_ten_or_more": {"250 °C": 40, "300 °C": 12, "325 °C": 11}, "C left in broken ligands by its first dose": [4.9, 4.7, 5.2, 1.8, 1.2, 0.97], "at_200_°C_where_the_cycles_give_no_growth": {"left_on_each_nm2": {"H*": 4.3, "TiCl3*": 2.1, "Si*": 1.7}}}, "RPBE": {"°C": [100, 150, 200, 250, 300, 350, 400], "Ti in a cycle": [0, 0.0075, 0.39, 0, 0, 0.0066, 0.024], "Si in a cycle": [0, 0.006, 0, 0, 0.013, 0.047], "Ti from the precursor alone, with no sink for its carbon": [0, 0, 0, 0, 0, 0.024, 0.022], "the same if its residues can form solids": [0, 0, 0, 0.018, 0.02, 0.084, 0.22], "Ti from the precursor alone, if its residues can form solids, and its carbon graphite, with no barrier": [0, 0, 0, 0.018, 0.02, 0.084, 0.22], "still_changing_in_the_last_cycle": "225 and 425 °C", "earlier_cycles_that_did_grow_where_the_last_doesn't,_if_ten_or_more": {"225 °C": 12}, "C left in broken ligands by its first dose": [2.1, 1.6, 1.9, 1.9, 1.5, 1.0, 0.98], "at_175_°C_where_the_cycles_give_no_growth": {"left_on_each_nm2": {"TiCl3*": 2.0, "SiH3*": 0.64, "SiH4*": 0.59}, "most_limiting_step": "2 H* → H2*, in the dose and purge of H2. Its barrier on the bare face is 2.29 eV. Made ten times faster both ways, it raises the growth a few cycles later from 0.083 to 0.29, the most of 16 tried that pile up no residue. Over the last 20 of 200 more cycles the mean growth is 0.29 with that haste, and 0.083 without."}}, "rev-vdW-DF2, if every adsorbate crowds every other": {"50 °C": "no growth of Ti5Si3, with solid TiH2 favoured", "75 °C": "no growth of Ti5Si3, with solid TiC favoured", "100 °C": "no growth of Ti5Si3, with solid Ti2N favoured", "125 to 150 °C": "no growth of Ti5Si3, with solid TiH2 favoured", "175 °C": "no growth of Ti5Si3, with solid Ti2N favoured", "200 °C": "self-limited growth, with solid TiH2 favoured", "225 to 250 °C": "self-limited growth, off the film's composition; a dose converts or removes nearly all of the main solid within reach, so the amounts may depend on that assumed depth", "325 to 350 °C": "self-limited growth, off the film's composition; a dose converts or removes nearly all of the main solid within reach, so the amounts may depend on that assumed depth", "375 °C": "self-limited growth, off the film's composition", "400 °C": "unlimited growth, off the film's composition, with solid TiC favoured; a dose converts or removes nearly all of the main solid within reach, so the amounts may depend on that assumed depth", "425 °C": "no growth of Ti5Si3", "450 to 550 °C": "no growth of Ti5Si3; the precursor by itself deposits more if its residues can form Ti8C5", "575 to 600 °C": "no growth of Ti5Si3, with solid SiC favoured; the precursor by itself deposits more if its residues can form Ti8C5", "625 to 650 °C": "no growth of Ti5Si3, with solid SiC favoured; the precursor by itself deposits more if its residues can form Ti2C"}, "rev-vdW-DF2, if a metal atom can join or leave the film with one halogen, as at a kink": {"50 °C": "no growth of Ti5Si3, with solid TiH2 favoured", "75 °C": "no growth of Ti5Si3, with solid TiN favoured", "100 °C": "no growth of Ti5Si3, with solid TiH2 favoured", "125 °C": "no growth of Ti5Si3, with solid TiC favoured", "150 °C": "no growth of Ti5Si3, with solid TiH2 favoured", "175 to 200 °C": "no growth of Ti5Si3", "225 °C": "self-limited growth, off the film's composition", "250 °C": "unlimited growth, off the film's composition, with solid SiC favoured", "275 °C": "no growth of Ti5Si3", "300 to 325 °C": "no growth of Ti5Si3, with solid SiC favoured", "350 to 475 °C": "no growth of Ti5Si3, with solid SiC favoured; the precursor by itself deposits more if its residues can form Ti8C5", "500 °C": "no growth of Ti5Si3, with solid SiC favoured; the precursor by itself deposits more if its residues can form TiC", "525 to 650 °C": "no growth of Ti5Si3, with solid SiC favoured"}}, "one_simulated_cycle": {"about": "Cycle 100 of rev-vdW-DF2's simulation at 250 °C, on each nm². Only the largest amounts are given.", "doses": [{"dose": "Ti(N(CH3)2)2Cl2", "gases_given_off_less_taken_up": {"CH3NCH2(g)": 0.58, "Ti(N(CH3)2)2Cl2(g)": -0.32, "H2(g)": 0.18, "TiCl4(g)": 0.04, "SiH4(g)": 0.02, "HCN(g)": 0.0051}, "left_after_its_purge": {"Si*": 16, "H*": 3.9, "CH2*": 3.6, "N*": 0.8, "CH3NCH*": 0.4, "TiCl3*": 0.24}, "change_in_solids": {"TiSi2(s)": 0.071}}, {"dose": "SiH4", "gases_given_off_less_taken_up": {"H2(g)": 1.3, "SiH4(g)": -1.0, "SiH3Cl(g)": 0.44, "CH3NCH2(g)": 0.029, "SiH3N(CH3)2(g)": 0.016, "Ti(N(CH3)2)2Cl2(g)": 0.007}, "left_after_its_purge": {"Si*": 17, "H*": 4.0, "CH2*": 3.6, "N*": 0.8, "CH3NCH*": 0.37, "C*": 0.15}, "change_in_solids": {"TiSi2(s)": 0.2}}, {"dose": "H2", "gases_given_off_less_taken_up": {"H2(g)": 0.11}, "left_after_its_purge": {"Si*": 17, "H*": 3.8, "CH2*": 3.6, "N*": 0.8, "CH3NCH*": 0.37, "C*": 0.15}, "change_in_solids": {}}]}, "simulated_window_up_to_400_°C": {"rev-vdW-DF2": "none", "r²SCAN+rVV10": "none", "optB88-vdW": "none", "RPBE": "200 °C", "agreement": "The functionals disagree on whether there is one.", "rev-vdW-DF2, if every adsorbate crowds every other": "275 to 300 °C", "rev-vdW-DF2, if a metal atom can join or leave the film with one halogen, as at a kink": "none", "what the precursor's own deposition leaves of each window if its carbon can also become graphite with no barrier": {"RPBE": "200 °C"}, "self-limited growth, without the window's other conditions": {"rev-vdW-DF2": "225 to 250 °C", "r²SCAN+rVV10": "275 to 300 °C", "optB88-vdW": "225 °C", "RPBE": "200 °C"}}}